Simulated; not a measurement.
{"material": "amorphous Si₇₁Y₂₀La₉ oxynitride with 32% N", "family": "silicate glasses and oxynitrides", "design": {"base": "Si", "second": "Y", "second_percent": 20, "third": "La", "third_percent": 9, "fourth": null, "fourth_percent": 0, "nitrogen": 32}, "nominal_atomic_percent": {"La": 3.46, "N": 19.69, "O": 41.84, "Si": 27.32, "Y": 7.69}, "method": "One cell of this glass, which learned potentials quenched from the melt and DFT then relaxed. One cell's values scatter about the glass's. Springs kept the hot anions from pairing. So fast a quench leaves more disorder than a real glass has, and the composition may really crystallise or unmix. VASP then calculated the cells in r²SCAN+rVV10 at one k-point, without spin. A cell counts as relaxed if no force is over 0.15 eV/Å. A learned potential proposes how the ions follow a strain or a field, and directions in which it slides are pinned. That can leave one cell's modulus a fifth too high. The moduli are Voigt's averages, an upper bound. Neighbours are counted within 1.32 times the cation's usual distance to its three nearest anions, and their means are over the cations. The mean bond length averages each kind of bond's median. The formation energy is from the elements' crystals and molecules, whose runs had their own cutoff and k-meshes, with no correction. The electrons' responses are plain r²SCAN's. The spectrum is of independent electrons on a finer mesh, with the empty bands raised by HSE06's shift. Tauc's line is fitted where α is 30,000 to 200,000 per cm, and no gap is given where it ends well below the cells' lowest transitions. The index is at 633 nm, from ε∞ in a finite field, with that spectrum's dispersion.", "check_against_measurements": {"summary": "Against measurements on dense films and bulk glasses of oxides and oxynitrides, this method's mean error, and its root-mean-square error in a change, were: density 1% low and 5% (45 cases); Young's modulus 18% low and 21% (29 cases); index 1% high and 3% (34 cases); dielectric constant κ 3% low and 37% (76 cases); Tauc gap 13% low and 23% (31 cases, and 1 with no value). Over amorphous materials of all sorts, they were 1% high and 2% for 50 bond lengths, and 1% high and 13% for 53 coordination numbers. No formation energy or thermal conductivity was compared.", "properties": {"density": {"bar": "met", "least_change_taken_as_resolved": "12%"}, "Young's modulus": {"bar": "missed, with an error in a change of 21% (23% among films), against a bar of 11% and 64% for predicting no change", "least_change_taken_as_resolved": "26%"}, "refractive index": {"bar": "missed, with an error in a change of 4.1% among films, against a bar of 3.5% and 19% for predicting no change", "least_change_taken_as_resolved": "7%"}, "dielectric constant κ": {"bar": "missed, with an error in a change of 37% (45% among films), against a bar of 15% and 90% for predicting no change", "least_change_taken_as_resolved": "45%"}, "Tauc gap": {"bar": "missed, with an error in a change of 23%, against a bar of 9% and 39% for predicting no change", "least_change_taken_as_resolved": "26%"}, "mean bond length": {"bar": "missed, with an error in a change of 2.7% among films, against a bar of 2% and 22% for predicting no change", "least_change_taken_as_resolved": "4%"}, "mean coordination number": {"bar": "missed, with an error in a change of 13% (15% among films), against a bar of 10% and 69% for predicting no change", "least_change_taken_as_resolved": "17%"}}}, "atoms_in_the_cell": {"La": 4, "N": 20, "O": 42, "Si": 27, "Y": 8}, "density_g_per_cm3": 3.863, "youngs_modulus_gpa": 111.554, "mean_coordination": 4.923, "mean_bond_length_angstrom": 2.009, "formation_energy_ev_per_atom": -2.576, "static_dielectric_constant": 12.749, "refractive_index": 1.876, "tauc_gap_ev": 4.651, "bulk_modulus_gpa": 92.071, "shear_modulus_gpa": 42.969, "electronic_dielectric_constant": 3.435, "hse06_gap_between_levels_at_gamma_ev": 4.714, "failures": [], "structure_from_the_learned_potential": {"cubic_cell_side_angstrom": 10.868, "positions_angstrom": {"La": [[3.928, 2.173, 8.784], [8.963, 2.274, 2.889], [5.891, 0.353, 5.376], [7.055, 6.189, 2.533]], "N": [[4.745, 4.026, 10.046], [1.866, 2.599, 4.683], [7.001, 7.798, 6.967], [10.242, 8.89, 3.419], [1.829, 9.319, 9.844], [2.821, 9.039, 1.5], [10.784, 0.832, 3.616], [7.082, 4.525, 0.722], [5.36, 10.305, 1.982], [5.975, 0.718, 10.264], [4.591, 9.121, 10.238], [4.717, 2.372, 4.322], [5.75, 6.732, 9.715], [3.405, 0.608, 0.114], [5.395, 2.327, 1.492], [1.355, 6.728, 2.409], [10.203, 3.558, 5.12], [3.089, 6.768, 0.019], [7.398, 10.079, 3.858], [6.196, 5.319, 7.727]], "O": [[9.416, 9.885, 5.523], [8.329, 0.777, 8.061], [8.085, 3.067, 6.596], [3.723, 4.783, 4.94], [9.808, 9.59, 10.128], [0.156, 1.258, 6.379], [3.32, 8.414, 7.603], [0.096, 10.435, 8.177], [1.955, 2.94, 10.799], [9.51, 6.518, 2.279], [8.167, 5.391, 5.713], [1.166, 3.247, 7.312], [4.961, 10.53, 8.016], [4.354, 8.149, 3.695], [7.635, 8.52, 1.564], [2.506, 0.185, 7.445], [7.922, 3.054, 9.293], [0.294, 3.204, 2.388], [9.038, 2.549, 0.567], [9.514, 5.023, 10.712], [0.533, 7.294, 0.074], [8.101, 7.582, 4.484], [1.304, 5.731, 6.888], [2.141, 1.417, 2.172], [3.831, 2.984, 6.672], [2.351, 7.241, 5.252], [0.182, 7.92, 7.108], [9.855, 4.703, 7.628], [1.014, 5.078, 9.328], [6.079, 2.088, 7.424], [7.223, 9.518, 9.256], [7.951, 0.326, 1.573], [10.753, 6.616, 4.727], [5.141, 7.538, 1.477], [3.638, 5.783, 8.192], [0.641, 0.674, 10.747], [5.964, 6.19, 4.91], [1.122, 9.968, 5.514], [6.898, 3.587, 3.638], [4.882, 4.581, 2.218], [4.171, 9.986, 5.67], [8.425, 7.106, 9.016]], "Si": [[8.684, 9.088, 4.252], [5.749, 10.111, 9.446], [0.884, 7.015, 5.95], [7.299, 6.79, 5.666], [7.108, 9.958, 2.189], [3.41, 3.15, 5.122], [1.964, 1.475, 0.557], [0.983, 10.864, 6.875], [0.444, 10.195, 9.808], [3.106, 9.782, 10.804], [10.715, 7.182, 3.183], [9.199, 4.236, 6.217], [1.078, 2.026, 3.234], [5.433, 3.12, 3.011], [7.62, 2.21, 7.921], [10.801, 10.231, 4.407], [3.677, 9.903, 7.182], [0.583, 2.727, 5.835], [5.516, 3.881, 0.65], [4.998, 5.329, 8.986], [8.376, 3.869, 10.715], [0.595, 4.649, 7.868], [4.38, 8.884, 2.276], [1.912, 7.569, 0.991], [4.651, 7.481, 10.743], [6.935, 6.785, 8.409], [5.06, 0.78, 0.83]], "Y": [[1.888, 7.151, 8.909], [6.037, 3.952, 5.929], [8.945, 9.118, 7.816], [4.255, 6.855, 6.367], [0.68, 4.666, 0.61], [9.217, 7.487, 0.167], [8.324, 0.652, 10.358], [3.311, 6.261, 3.373]]}}, "structure_relaxed_by_dft": {"cubic_cell_side_angstrom": 10.857, "positions_angstrom": {"La": [[3.937, 2.157, 8.79], [8.96, 2.258, 2.89], [5.88, 0.377, 5.377], [7.045, 6.188, 2.546]], "N": [[4.778, 4.003, 10.032], [1.855, 2.576, 4.682], [7.013, 7.802, 6.968], [10.238, 8.86, 3.423], [1.83, 9.311, 9.828], [2.819, 9.025, 1.497], [10.778, 0.813, 3.612], [7.09, 4.517, 0.744], [5.356, 10.294, 1.98], [5.968, 0.721, 10.241], [4.59, 9.106, 10.219], [4.702, 2.386, 4.339], [5.766, 6.716, 9.719], [3.41, 0.606, 0.104], [5.389, 2.316, 1.497], [1.345, 6.716, 2.416], [10.163, 3.535, 5.079], [3.098, 6.752, 0.046], [7.408, 10.113, 3.86], [6.214, 5.314, 7.725]], "O": [[9.412, 9.867, 5.517], [8.328, 0.781, 8.043], [8.072, 3.084, 6.589], [3.682, 4.781, 4.942], [9.806, 9.589, 10.14], [0.131, 1.252, 6.374], [3.297, 8.402, 7.569], [0.095, 10.435, 8.179], [1.98, 2.952, 10.808], [9.488, 6.485, 2.282], [8.13, 5.388, 5.654], [1.133, 3.253, 7.287], [4.965, 10.5, 7.987], [4.353, 8.139, 3.708], [7.634, 8.512, 1.599], [2.505, 0.192, 7.443], [7.918, 3.064, 9.281], [0.307, 3.176, 2.376], [9.051, 2.555, 0.56], [9.506, 5.033, 10.689], [0.535, 7.295, 0.075], [8.053, 7.594, 4.463], [1.334, 5.749, 6.887], [2.166, 1.404, 2.176], [3.812, 2.987, 6.688], [2.31, 7.25, 5.208], [0.156, 7.914, 7.11], [9.842, 4.76, 7.563], [0.993, 5.072, 9.317], [6.073, 2.092, 7.414], [7.229, 9.504, 9.25], [7.934, 0.334, 1.557], [10.711, 6.58, 4.733], [5.138, 7.532, 1.492], [3.649, 5.776, 8.205], [0.655, 0.69, 10.734], [5.928, 6.188, 4.911], [1.134, 9.955, 5.518], [6.902, 3.541, 3.65], [4.89, 4.568, 2.231], [4.152, 10.003, 5.638], [8.436, 7.098, 9.01]], "Si": [[8.674, 9.084, 4.234], [5.751, 10.096, 9.429], [0.862, 7.015, 5.939], [7.267, 6.797, 5.658], [7.095, 9.96, 2.195], [3.386, 3.145, 5.136], [1.981, 1.477, 0.561], [0.977, 0.004, 6.873], [0.449, 10.193, 9.806], [3.106, 9.767, 10.788], [10.696, 7.154, 3.184], [9.176, 4.25, 6.169], [1.087, 1.994, 3.231], [5.427, 3.099, 3.016], [7.62, 2.215, 7.909], [10.802, 10.204, 4.406], [3.668, 9.893, 7.156], [0.556, 2.718, 5.811], [5.53, 3.866, 0.653], [5.019, 5.314, 8.984], [8.374, 3.875, 10.705], [0.586, 4.663, 7.846], [4.366, 8.885, 2.291], [1.911, 7.555, 1.005], [4.66, 7.47, 10.739], [6.941, 6.784, 8.401], [5.063, 0.773, 0.825]], "Y": [[1.897, 7.134, 8.913], [6.027, 3.955, 5.925], [8.959, 9.096, 7.809], [4.174, 6.807, 6.34], [0.667, 4.651, 0.616], [9.213, 7.482, 0.162], [8.331, 0.661, 10.341], [3.319, 6.246, 3.347]]}}, "run_times": ["melt and quench on the learned potential PET-MAD-S 1.6 (with VASP's single points, to correct its pressure), 6 runs (96 to 101 atoms): 3,329 to 4,010 s each on 4 vCPUs (Intel Xeon).", "r²SCAN+rVV10 relaxation in VASP, 6 runs (96 to 101 atoms): 235 to 679 s each on 16 vCPUs (AMD EPYC, Intel Xeon).", "r²SCAN response to a field in VASP, 4 runs (99 to 101 atoms): 1,369 to 2,401 s each on 16 vCPUs (AMD EPYC, Intel Xeon).", "r²SCAN response to a field in VASP (again, by damped steps, as the Born charges had missed their sum rule) (101 atoms): 3,091 s on 16 vCPUs (AMD EPYC).", "r²SCAN+rVV10 force constants in VASP, 4 runs (99 to 101 atoms): 530 to 1,521 s each on 16 vCPUs (AMD EPYC, Intel Xeon).", "r²SCAN+rVV10 elastic constants in VASP, 6 runs (96 to 101 atoms): 715 to 1,298 s each on 16 vCPUs (AMD EPYC, Intel Xeon).", "HSE06 levels in VASP, 4 runs (99 to 101 atoms): 227 to 305 s each on 16 vCPUs (AMD EPYC).", "r²SCAN optical spectrum in VASP, 4 runs (99 to 101 atoms): 486 to 620 s each on 16 vCPUs (Intel Xeon)."]}